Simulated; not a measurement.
{"formula": "Na5InS4", "space_group": "P2_1/m", "property": "effective masses", "method": {"name": "r²SCAN without spin–orbit coupling or phonons, as the bare bands' conductivity masses, averaged over each edge's carriers at 300 K", "program": "The DFT code and BoltzTraP2 26.3.1", "known_error": "In our tests against HSE06 with spin–orbit coupling, r²SCAN's mean masses were 8% off for the electrons of 12 semiconductors and 13% off for the holes of nine, which were mostly too light."}, "notes": ["A carrier's mass is the harmonic mean over directions.", "The distance to the next band is the least at one k-point, among the states within 0.1 eV of the edge.", "The remaining notes are on the crystal's structure and ground state.", "The gap in r²SCAN is typically 20 to 30% too narrow, by our tests."], "structure": {"cell": {"a": 6.77, "b": 8.768, "c": 7.821, "beta": 91.11}, "sites": [["Na", "2a", 0, 0, 0], ["Na", "2e", 0.0261, 0.25, 0.4726], ["Na", "2e", 0.331, 0.25, 0.8393], ["Na", "4f", 0.3436, 0.5202, 0.335], ["In", "2e", 0.6391, 0.25, 0.1765], ["S", "2e", 0.2714, 0.25, 0.1788], ["S", "2e", 0.7596, 0.25, 0.8798], ["S", "4f", 0.233, 0.5187, 0.6716]], "relaxed_in": "r²SCAN", "starting_structure": "a calculated one from the Materials Project"}, "values": {"electron_mass_mₑ": 0.32, "electron_masses_by_direction_mₑ": {"along b": 0.3, "at 24° from [10−1]": 0.32, "at 15° from [101]": 0.35}, "electron_density_of_states_mass_mₑ": 0.32, "effective_density_of_conduction_states_at_300_K_per_cm3": 4.4e+18, "conduction_bottom_at": "Γ", "distance_to_the_next_conduction_band_eV": 1.09, "hole_mass_mₑ": 1.1, "hole_masses_by_direction_mₑ": {"at 3° from the normal to the bc plane": 0.47, "at 3° from c": 2.7, "along b": 2.9}, "hole_density_of_states_mass_mₑ": 1.4, "effective_density_of_valence_states_at_300_K_per_cm3": 4.4e+19, "valence_top_at": "Γ", "distance_to_the_next_valence_band_eV": 0.15}, "ground_state": {"method": "r²SCAN", "program": "dft", "energy_above_hull_meV_per_atom": 0, "magnetic_order": "none"}, "run_times": {"this_property": ["r²SCAN single point with band energies, 6 runs (20 atoms, 24 k-points): from 9 s (bands at 40 k-points) to 25 s (bands at 320 k-points) on 16 vCPUs (AMD EPYC), summing to 1.9 min.", "BoltzTraP2, band interpolation and Boltzmann transport (20 atoms, 7 bands, 523 irreducible k-points): 17 s on 4 vCPUs (Intel Xeon).", "Together these used 32 vCPU-minutes."]}}